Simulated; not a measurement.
{"formula": "Pd7Se4", "space_group": "P2_12_12", "property": "band gap", "method": {"name": "HSE06, without phonons or spin–orbit coupling", "program": "dft", "known_error": "In our tests HSE06 closed several narrow gaps, of up to 0.3 eV, and an optical one of 0.75 eV. A zero can also be false where the real crystal has a lower symmetry."}, "notes": ["The calculation keeps the crystal's symmetry, so it could miss a gap that needs orbitals or charges to order, or atoms to pair."], "values": {"band_gap_eV": 0.0}, "structure": {"cell": {"a": 7.039, "b": 10.358, "c": 5.302}, "sites": [["Pd", "2a", 0, 0, 0.1771], ["Pd", "4c", 0.0865, 0.2263, 0.4935], ["Pd", "4c", 0.1258, 0.6328, 0.8379], ["Pd", "4c", 0.1888, 0.4173, 0.1482], ["Se", "2a", 0, 0, 0.6716], ["Se", "2b", 0, 0.5, 0.5], ["Se", "4c", 0.1746, 0.7803, 0.1843]], "relaxed_in": "r²SCAN", "starting_structure": "a calculated one from the Materials Project"}, "ground_state": {"method": "r²SCAN", "program": "dft", "energy_above_hull_meV_per_atom": 0, "band_gap_eV": 0.0, "magnetic_order": "none"}, "run_times": {"this_property": ["HSE06 single point with band energies (22 atoms, 54 k-points, bands at 7 k-points): 4.0 min on 32 vCPUs (AMD EPYC).", "HSE06 single point (22 atoms, 54 k-points): 8.0 min on 16 vCPUs (Intel Xeon).", "Together these used 4.3 vCPU-hours."]}}